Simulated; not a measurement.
{"formula": "BaMg8Al4", "space_group": "I4/mmm", "property": "relaxed structure and formation energy", "method": {"name": "r²SCAN", "program": "dft", "known_error": "On alloys and other crystals with few anions or none in our tests, it missed measured formation enthalpies by 0.05 eV per atom and volumes by 1.5% on average. Its competing phases and elements may have used one too. Put on one zero, their energies agreed within 0.13 meV per atom in nine of ten, but about one magnetic run in fifty ended in another state."}, "notes": ["A learned potential took the relaxation's first steps, and DFT finished it. No distortion of lower symmetry was looked for, except any that an order of spins or orbitals brings, so the crystal may be unstable against one.", "The hull is built from a list of measured and predicted phases of these elements, in the same method. Most of those were relaxed by a learned potential and then loosely by DFT, which in a few left the potential's cell as it was.", "The states at the Fermi level are averaged over about 0.1 eV.", "A label such as Mg1 counts that element's sites, in the structure's order.", "The formation energy is relative to bcc Ba, hcp Mg and fcc Al.", "Our list of phases has no other structure of this formula, so none was compared."], "structure": {"cell": {"a": 10.077, "c": 5.735}, "sites": [["Ba", "2a", 0, 0, 0], ["Mg", "8i", 0.3532, 0, 0], ["Mg", "8j", 0.2781, 0.5, 0], ["Al", "8f", 0.25, 0.25, 0.25]], "relaxed_in": "r²SCAN", "before_relaxation": {"source": "a calculated one from the Alexandria database", "space_group": "I4/mmm", "cell": {"a": 10.157, "c": 5.732}, "sites": [["Ba", "2a", 0, 0, 0], ["Mg", "8i", 0.3532, 0, 0], ["Mg", "8j", 0.2792, 0.5, 0], ["Al", "8f", 0.25, 0.25, 0.25]]}}, "values": {"formation_energy_eV_per_atom": -0.093, "energy_above_hull_meV_per_atom": 15, "cohesive_energy_eV_per_atom": 2.41, "band_gap_eV": 0.0, "states_at_fermi_level_per_eV_per_atom": 0.37, "unenhanced_sommerfeld_coefficient_mJ_per_K2_per_mol_of_atoms": 0.88, "density_g_per_cm3": 2.51, "volume_Å3_per_atom": 22.4, "magnetic_order": "none", "dimensions_of_bonding": 3, "is_polar": false, "nearest_neighbours_Å": {"Al–Al": 2.87, "Mg–Al": 2.91, "Mg–Mg": 2.96, "Ba–Mg": 3.56}, "neighbours": {"Ba": "12 Mg (4 at 3.56 and 8 at 3.64 Å) and 8 Al at 3.84 Å", "Mg1": "9 Mg (5 at 2.96 to 3.17 and 4 at 3.55 Å), 4 Al at 3.08 Å and 1 Ba at 3.56 Å", "Mg2": "4 Al at 2.91 Å, 6 Mg (4 at 3.16 and 2 at 3.17 Å) and 2 Ba at 3.64 Å [distorted icosahedron]", "Al": "2 Al at 2.87 Å, 8 Mg (4 at 2.91 and 4 at 3.08 Å) and 2 Ba at 3.84 Å [icosahedron]"}, "lowest_mixture_of_other_formulas": [{"formula": "Mg", "share_of_atoms": 0.615}, {"formula": "BaAl4", "space_group": "I4/mmm", "share_of_atoms": 0.385, "formation_energy_eV_per_atom": -0.28, "structure_is_from": "the Materials Project"}], "energy_above_that_mixture_meV_per_atom": 15}, "notes_on_the_results": {"notes": ["The relaxed crystal is itself among the listed phases, one from Alexandria.", "No moments survive from a start with parallel spins."]}, "run_times": {"relaxation_and_ground_state": ["The learned potential PET-MAD, first guess at the structure, which DFT may not use (13 atoms): 10 s on 4 vCPUs (AMD EPYC).", "r²SCAN single point, 4 runs (13 atoms): from 8 s (108 k-points, light settings) to 19 s (108 k-points, spin-polarised, light settings) on 4 vCPUs (AMD EPYC), summing to 56 s.", "r²SCAN relaxation, 2 runs (13 atoms): 8 s (160 k-points, 4 steps) and 12 s (320 k-points, 3 steps) on 16 vCPUs (AMD EPYC).", "r²SCAN single point with band energies (13 atoms, 160 k-points, bands at 84 k-points): 9 s on 16 vCPUs (AMD EPYC).", "Together these used 12 vCPU-minutes."]}}